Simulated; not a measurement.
{"formula": "CeS2", "space_group": "Pnma", "property": "band gap", "method": {"name": "HSE06, without phonons or spin–orbit coupling", "program": "dft", "known_error": "We have no test on such magnets, and in our tests on 44 magnetic insulators of 3d metals HSE06 missed the measured gap by 0.7 eV on average."}, "notes": ["The least direct gap is taken within one spin.", "HSE06's band edges were sought on its k-mesh, at points where the ground state's bands lie at or near their edges, and where its own levels pointed to a narrower gap. So a place that symmetry doesn't fix is usually taken from those bands, and is only rough.", "Coordinates of k are in the reciprocal axes of the conventional cell.", "The remaining notes are on the crystal's structure and ground state.", "r²SCAN leaves the 4f electron of trivalent Ce at the Fermi level, which can make an insulator a metal. A partly filled 4f shell has several states in r²SCAN, and a calculation can end in one that is up to 0.1 eV per atom above the lowest.", "r²SCAN can give a metal moments that are too large, or that the real one lacks, and can choose the wrong order."], "caution": "The crystal's structure or ground state is in some doubt; see the notes after the results.", "structure": {"cell": {"a": 8.08, "b": 16.289, "c": 4.106}, "sites": [["Ce", "8d", 0.1293, 0.1115, 0.2197], ["S", "4c", 0.1018, 0.25, 0.6612], ["S", "4c", 0.3937, 0.25, 0.1459], ["S", "8d", 0.1252, 0.5671, 0.241]], "relaxed_in": "r²SCAN", "starting_structure": "a calculated one from the Materials Project"}, "values": {"band_gap_eV": 1.05, "gap_type": "indirect", "valence_top_at": "near k = (0.42, 0.03, 0.48)", "conduction_bottom_at": "Γ", "least_direct_gap_eV": 1.7, "least_direct_gap_at": "Γ"}, "ground_state": {"method": "r²SCAN", "program": "dft", "energy_above_hull_meV_per_atom": 7, "band_gap_eV": 0.0, "magnetic_order": "ferromagnetic", "kind_of_order_is_decided_in_this_method": false}, "notes_on_the_results": {"notes": ["Both edges belong to the majority spin.", "The structure was relaxed as a metal's, since r²SCAN leaves it no gap.", "The remaining notes are on the crystal's structure and ground state.", "The magnetic order is undecided, since the lowest states are too close to rank with confidence.", "The ground state's bands, in r²SCAN, touch or overlap only slightly, and that functional can close a real gap."]}, "run_times": {"this_property": ["HSE06 single point with band energies (24 atoms, 30 k-points, bands at 10 k-points, spin-polarised): 38 min on 32 vCPUs (AMD EPYC)."]}}